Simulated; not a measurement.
{"formula": "ZrCu6Si2", "space_group": "P4/mmm", "property": "Bader charges", "method": {"name": "r²SCAN, with Bader's analysis of the density", "program": "our DFT code", "known_error": "In our tests on over 100 crystals, our DFT code's and VASP's mean charges of an element differed by 0.01 e in the median, and by about 0.3 e at most, in perchlorates, where our DFT code's match a calculation with all the electrons."}, "notes": ["Sites are numbered by element in the order of the structure's list, and are given only where an element's atoms differ by 0.05 e or more.", "A Bader charge is not an oxidation state: in a salt it's usually smaller, and in an alloy it also counts how the atoms share the space.", "Our own script averages the atoms' charges, and gives any maximum of the density on a bond between two like atoms of a non-metal or metalloid to those atoms.", "Electrons between the atoms, as in an electride, count as an atom's unless the density has a maximum there."], "structure": {"cell": {"a": 3.734, "c": 8.424}, "sites": [["Zr", "1a", 0, 0, 0], ["Cu", "1b", 0, 0, 0.5], ["Cu", "1d", 0.5, 0.5, 0.5], ["Cu", "4i", 0, 0.5, 0.2978], ["Si", "2h", 0.5, 0.5, 0.1365]], "relaxed_in": "r²SCAN", "starting_structure": "a calculated one from the Alexandria database"}, "values": {"mean_charges_e": {"Zr": 1.61, "Cu": -0.12, "Si": -0.44}, "charges_of_unlike_sites_e": {"Cu1": -0.04, "Cu2": 0.02, "Cu3": -0.18}, "mean_basin_volumes_Å3": {"Zr": 14.1, "Cu": 12.1, "Si": 15.3}}, "ground_state": {"method": "r²SCAN", "program": "our DFT code", "energy_above_hull_meV_per_atom": 44, "magnetic_order": "none"}, "run_times": {"this_property": ["Our DFT code, r²SCAN single point with Bader charges (9 atoms, 726 k-points): 29 s on 4 vCPUs (AMD EPYC)."]}}